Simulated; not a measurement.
{"formula": "Ti12NiAl3", "space_group": "P4/mmm", "property": "electric field gradients and quadrupole couplings", "method": {"name": "r²SCAN", "program": "our DFT code", "known_error": "In our tests on 74 crystals, none a known magnet or with a U, 83 quadrupole couplings lay typically 10% from the measured ones, but small ones can be far off, and in four salts with nearly degenerate d orbitals Fe's Mössbauer splittings were mostly 1.6 to 3 times too large."}, "notes": ["The gradients are for atoms at rest. Vzz is the tensor's principal value of largest size. A coupling is the size of eQVzz/h, for the isotope's tabulated quadrupole moment Q (Stone, IAEA, INDC(NDS)-0833, 2021). A site's number counts its element's sites in the structure's order.", "The gradient at Ni is less sure than the known error says. In our repeats of gradients over 0.3 × 10²¹ V/m² that passed our other checks, our DFT code's and VASP's sizes differed by over a quarter at 17 of 48 sites of Ni and 12 of 44 of Ir, against 4% of all others."], "caution": "Some of these results are doubtful; see the notes after them.", "structure": {"cell": {"a": 4.02, "c": 16.074}, "sites": [["Ti", "1a", 0, 0, 0], ["Ti", "1b", 0, 0, 0.5], ["Ti", "2g", 0, 0, 0.2437], ["Ti", "4i", 0, 0.5, 0.1189], ["Ti", "4i", 0, 0.5, 0.3736], ["Ni", "1c", 0.5, 0.5, 0], ["Al", "1d", 0.5, 0.5, 0.5], ["Al", "2h", 0.5, 0.5, 0.2446]], "relaxed_in": "r²SCAN", "starting_structure": "a calculated one from the Alexandria database"}, "values": {"sites": {"Ti1": {"Vzz_1e21_V_per_m2": 1.13, "asymmetry": 0.31, "isotope": "49Ti", "quadrupole_coupling_size_MHz": 6.76, "highest_NQR_line_MHz": 1.43}, "Ti2": {"Vzz_1e21_V_per_m2": -1.64, "asymmetry": 0.34, "isotope": "49Ti", "quadrupole_coupling_size_MHz": 9.81, "highest_NQR_line_MHz": 2.08}, "Ti3": {"Vzz_1e21_V_per_m2": -2.13, "asymmetry": 0.12, "isotope": "49Ti", "quadrupole_coupling_size_MHz": 12.7, "highest_NQR_line_MHz": 2.73}, "Ti4": {"Vzz_1e21_V_per_m2": 0.4, "asymmetry": 0.13, "isotope": "49Ti", "quadrupole_coupling_size_MHz": 2.37, "highest_NQR_line_MHz": 0.507}, "Ti5": {"Vzz_1e21_V_per_m2": -1.59, "asymmetry": 0.53, "isotope": "49Ti", "quadrupole_coupling_size_MHz": 9.48, "highest_NQR_line_MHz": 1.97}, "Ni": {"Vzz_1e21_V_per_m2": -1.76, "asymmetry": 0.23, "isotope": "61Ni", "quadrupole_coupling_size_MHz": 6.89, "highest_NQR_line_MHz": 3.47}, "Al1": {"Vzz_1e21_V_per_m2": 0.06, "asymmetry": 0.3, "Vzz_axis": "at right angles to c", "isotope": "27Al", "quadrupole_coupling_size_MHz": 0.225, "highest_NQR_line_MHz": 0.066}, "Al2": {"Vzz_1e21_V_per_m2": -0.06, "asymmetry": 0.93, "Vzz_axis": "along c", "isotope": "27Al", "quadrupole_coupling_size_MHz": 0.196, "highest_NQR_line_MHz": 0.052}}}, "ground_state": {"method": "r²SCAN", "program": "our DFT code", "energy_above_hull_meV_per_atom": 61, "magnetic_order": "antiferromagnetic"}, "notes_on_the_results": {"notes": ["By Löwdin's projections, Al1's p orbital along the axis of Vzz holds 0.92 electrons, and the two across it 0.93 each on average; Al2's p orbital along the axis of Vzz holds 0.97 electrons, and the two across it 0.94 each on average. These counts move charge from anions to cations, so they compare only between sites with like neighbours, and to about 0.03 electron. In our tests an imbalance of under 0.2 electron followed the gradient poorly.", "At Ti1, Ti2, Ti3, Ti4, Ti5 and Ni, a coarser mesh of k-points may change the gradient by up to a quarter, or by 0.04 × 10²¹ V/m² where it is small.", "The gradients are those of the magnetic state, whose order, uneven filling of the orbitals or slight distortion can give a site a gradient or an asymmetry that the structure's symmetry forbids. Where it makes a site's atoms differ, the largest is given. Vzz runs from +0.14 to +0.40 at Ti4 and from −1.59 to −1.53 at Ti5. An NQR line leaves out the hyperfine field of that order, which would split it.", "Where the asymmetry is near 1, Vzz's sign and axis say little.", "The remaining notes are on the crystal's structure and ground state.", "DFT often gives a metal weak moments that the real one lacks, so this one's may not be real."]}, "run_times": {"this_property": ["Our DFT code, r²SCAN single point with electric field gradients, 2 runs (32 atoms, spin-polarised): 2.4 min (96 k-points) and 4.3 min (200 k-points) on 16 vCPUs (Intel Xeon).", "Our DFT code, r²SCAN single point (32 atoms, 396 k-points, spin-polarised): 8.1 min on 16 vCPUs (Intel Xeon).", "Together these used 3.9 vCPU-hours."]}}